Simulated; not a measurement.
{"formula": "CaAlSiN3", "space_group": "Cc", "property": "the gap and the moments in a hybrid functional", "method": {"name": "a hybrid functional, starting from the crystal as relaxed in r²SCAN", "program": "dft", "settings": {"hybrid": "r2SCANh"}, "run_in": "r²SCANh", "as_run": ["The DFT code calculated the crystal as relaxed in r²SCAN, with no atom moved, in r²SCANh, which has 10% exact exchange at every range, with the rest of exchange and correlation from r²SCAN."], "in_general": "Bands and any moments are made self-consistent in the hybrid from the ground state's magnetic order, with atoms held and without spin–orbit coupling. The less a crystal screens, the more exact exchange it needs. In our tests against 125 nonmagnetic solids' measured gaps, HSE06 was mostly nearer where PBE0 gave under 5 eV, which averaged 0.5 too wide. PBE0 was nearer above. Beyond 6.5 eV both fell short. The DFT code gives the levels and the moments, and our own scripts find the band edges among them.", "caveats": ["Al and Si are usually mixed on one site. Here they are ordered, in Cc."]}, "notes": ["The DFT code calculated the crystal as relaxed in r²SCAN, with no atom moved, in r²SCANh, which has 10% exact exchange at every range, with the rest of exchange and correlation from r²SCAN."], "structure": {"cell": {"a": 9.85, "b": 5.648, "c": 5.041, "beta": 90.12}, "sites": [["Ca", "4a", 0, 0.1874, 0], ["Al", "4a", 0.1765, 0.3407, 0.4675], ["Si", "4a", 0.3278, 0.1569, 0.9725], ["N", "4a", -0.0051, 0.2535, 0.5072], ["N", "4a", 0.2164, 0.3604, 0.1046], ["N", "4a", 0.2921, 0.1157, 0.6307]], "relaxed_in": "r²SCAN", "starting_structure": "a guess, made by putting its elements into the structure of NaSi2N3 from the Materials Project"}, "values": {"band_gap_by_r²SCANh_in_eV": 4.6}, "notes_on_the_results": {"notes": ["Band gap (r²SCANh): 4.60 eV, indirect, from a point near k = (0, 0, 0.17) to Γ. At their nearest, the two edges' k-points lie 0.21 Å⁻¹ apart. The least direct gap is 4.62 eV, at Γ. r²SCAN's own gap is 3.82 eV, and its least direct gap is 3.84 eV. Here k is in the reciprocal axes of the conventional cell."]}, "run_times": {"this_calculation": ["r²SCANh single point with band energies (12 atoms, 36 k-points, bands at 3 k-points): 18 s on 16 vCPUs (AMD EPYC)."]}}